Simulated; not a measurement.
{"formula": "LaOCl", "space_group": "P4/nmm", "property": "relaxed structure and ground state", "method": {"name": "PBE", "program": "VASP 6.6.1", "in_general": "The crystal is relaxed with density functional theory in VASP, a plane-wave PAW code, using PBE, a GGA functional, with spin. DFT starts from a learned potential's guess (PET-MAD or PET-OMat) where that lies near the starting structure, and from the starting structure too where the guess goes far. A few collinear magnetic orders are tried wherever a moment survives, and the relaxation keeps the starting symmetry unless such an order lowers it. All this is at 0 K, for perfectly ordered crystals, without zero-point energy, spin–orbit coupling, a Hubbard U or long-range dispersion forces. VASP gives the energies, forces and stresses, and our own optimiser moves the atoms and the cell, with the stress corrected for the finite cutoff."}, "values": {"volume_Å3_per_atom": 19.9, "density_g_per_cm3": 5.29, "formation_energy_eV_per_atom": -3.172, "band_gap_eV": 4.08, "least_direct_gap_eV": 4.08, "magnetic_order": "none"}, "structure": {"origin_choice": 2, "cell": {"a": 4.132, "c": 6.994}, "sites": [["La", "2c", 0.25, 0.25, 0.1732], ["O", "2a", 0.75, 0.25, 0], ["Cl", "2c", 0.25, 0.25, 0.6313]], "relaxed_in": "PBE", "starting_structure": "a measured one from the Crystallography Open Database", "before_relaxation": {"space_group": "P4/nmm", "origin_choice": 2, "cell": {"a": 4.12, "c": 6.883}, "sites": [["La", "2c", 0.25, 0.25, 0.1756], ["O", "2a", 0.75, 0.25, 0], ["Cl", "2c", 0.25, 0.25, 0.6299]]}}, "measured": ["Measured at 293 K: a = 4.120 Å and c = 6.883 Å (Maslen et al., Acta Crystallographica B, 1996; COD 2101549). The relaxed volume is 2.2% larger. In the measured cell, the relaxed fractional coordinates put every atom within 0.02 Å of its measured place."], "notes_on_the_results": {"notes": ["Relaxed LaOCl: space group P4/nmm, 6 atoms in the primitive cell, 19.90 Å³ per atom, 5.29 g/cm³", "Neighbours: La has 4 O at 2.39 Å and 5 Cl (1 at 3.20 and 4 at 3.23 Å) [1 more Cl at 3.79 Å]. O has 4 La at 2.39 Å. Cl has 5 La (1 at 3.20 and 4 at 3.23 Å). The shortest La–La distance is 3.80 Å.", "Formation energy: −3.172 eV per atom, from double hcp La (space group P6_3/mmc), O₂ molecules and Cl₂ molecules.", "Magnetism: no moments survive from a start with parallel spins.", "Band gap (PBE): 4.08 eV, direct, at Γ."]}, "run_times": {"this_calculation": ["VASP, PBE single point, 2 runs (6 atoms): 21 s (75 k-points, spin-polarised, light settings) and 26 s (150 k-points) on 16 vCPUs.", "The learned potential PET-OMat, finite-difference Hessian to precondition DFT's relaxation (6 atoms): 9 s on 4 vCPUs (AMD EPYC).", "VASP, PBE relaxation (6 atoms, 75 k-points, 2 steps): 32 s on 16 vCPUs (AMD EPYC).", "VASP, PBE single point with band energies (6 atoms, 72 k-points, bands at 69 k-points): 39 s on 16 vCPUs (AMD EPYC).", "Together these used 32 vCPU-minutes."]}}